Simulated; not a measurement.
{"formula": "MnFeNiGa", "space_group": "F-43m", "property": "magnetocrystalline anisotropy and orbital moments", "method": {"name": "r²SCAN with spin–orbit coupling, by second variation with a local stand-in for r²SCAN's exchange–correlation kernel in the spins' response", "program": "dft", "known_error": "We haven't tested its orbital moments against measurements."}, "notes": ["Orbital moments are means over a site's atoms, within atomic spheres, in second variation, and positive where parallel to the atom's spin.", "The finest k-mesh has 256 points, with 113 empty bands and a smearing of 0.1 eV.", "The remaining notes are on the crystal's structure and ground state.", "r²SCAN puts the magnetic metals Cr, Fe and Co too low in energy beside many of their compounds, so one that has been made can seem unstable, most of all where that element is among its competing phases.", "r²SCAN can give a metal moments that are too large, or that the real one lacks, and can choose the wrong order."], "caution": "The crystal's structure or ground state is in some doubt; see the notes after the results.", "structure": {"cell": {"a": 5.796}, "sites": [["Mn", "4a", 0, 0, 0], ["Fe", "4c", 0.25, 0.25, 0.25], ["Ni", "4d", 0.75, 0.75, 0.75], ["Ga", "4b", 0.5, 0.5, 0.5]], "relaxed_in": "r²SCAN", "starting_structure": "a calculated one from the Open Quantum Materials Database"}, "values": {"anisotropy_constant_MJ_per_m3": null, "spin_magnetisation_T": 0.95, "orbital_moments_μB": {"spins along a": {"Mn": 0.008, "Fe": 0.04, "Ni": 0.021}}}, "measured": ["Measured: saturation moment per atom 0.8625 μB (5 K, SQUID magnetometry)."], "ground_state": {"method": "r²SCAN", "program": "dft", "energy_above_hull_meV_per_atom": 109, "magnetic_order": "ferrimagnetic"}, "notes_on_the_results": {"notes": ["In the calculated order, spins are opposed in 1/4 of the Fe–Mn pairs at 2.51 Å. The real crystal's pattern can be another.", "Spin–orbit coupling is added to the collinear state by second variation. In r²SCAN the spin moments within atomic spheres are Mn 3.34 and −3.55; Fe 2.12; Ni 0.41; Ga −0.05 and −0.09 μB.", "The crystal and its order are cubic, so to second order in the coupling no direction is favoured. The fourth-order constant that is left isn't calculated. In a metal it is usually some hundredths of a MJ/m³, but can be much more where an atom has a large orbital moment.", "The remaining notes are on the crystal's structure and ground state.", "In its magnetic order, a distortion shifts atoms by up to 0.07 Å, which is averaged out in the structure that is given."]}, "run_times": {"this_property": ["r²SCAN single point with force-theorem magnetic anisotropy (16 atoms, 256 k-points, spin-polarised): 75 s on 16 vCPUs (AMD EPYC)."]}}